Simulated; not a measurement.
{"material": "Ag on Cd₂SeTe(001)", "family": "semiconductors under one contact", "design": {"semiconductor": "Cd2SeTe", "face": "(001)", "contact": "Ag"}, "name": "Ag on Cd₂SeTe(001)", "semiconductor": "Cd2SeTe", "semiconductor_face": "(001)", "contact": "Ag", "contact_structure": "fcc", "contact_space_group": "Fm-3m", "spin": "none, so any magnetic order is left out", "terminating_element": null, "segregated_element": null, "method": "Periodic cells of alternating semiconductor and contact, each with two interfaces and its own orientation of the contact, which takes the strain. The learned potential PET-MAD chose each cell's endings and arrangement. Our DFT code then relaxed all but the semiconductor's middle in r²SCAN (PAW, 480 eV). A barrier joins r²SCAN's Fermi level to the bulk's HSE06 band edges through the electrostatic potential in that middle, with spin–orbit coupling in the valence edge. It and the interface energy are means of the cell's two interfaces. The interface energy is against the bulk semiconductor and the strained contact, whose strain energy is the learned potential's, at the chemical potentials given, which are in the middle of any range that is left free, and against the pure element for any added atoms. That with no reservoir has each cell at the potentials that favour it least, of those that the two crystals allow with the difference between the two mixed elements held as given. A relaxation has settled once its forces are under 0.12 eV/Å and the next step promises under 0.03 eV, or once they are under 0.35 eV/Å and two steps have gained under 0.03 eV.", "check_against_measurements": {"summary": "The calculated electron barriers were compared with 84 published values, for cleanly laid metals and a few silicides on 16 semiconductors, and their difference between two semiconductors under one contact was 0.42 eV off (root mean square), or 0.38 eV without two partly finished cases. Diamond, SiC, GaN and ZnO were then set aside, as their barriers had been 0.6 to 1.2 eV off in separate checks of changing the contact, and on the other eleven it was 0.30 eV off, against 0.58 eV for predicting none, with barriers that were 0.16 eV too low on average, and nearly 0.4 eV on ZnS, ZnTe and CdTe. The difference between two contacts on one III–V crystal was worse than predicting none, and so was that between two nitrides or other such compounds on Si or Ge. On Ge, counting a later comparison, six of the seven contacts that were calculated under 0.35 eV measure 0.49 to 0.60. The ordered alloys, InAs, GaSb, AlSb, AlP, BP, BAs, BeTe, CdSe, the polar faces of CdS, compound contacts on any of these but Si and Ge, hole barriers, interface energies and the effect of changing the face are unchecked.", "properties": {"electron barrier": {"bar": "missed, with an error in a change of 0.42 eV, against a bar of 0.40 and 1.50 for predicting no change, once two partly finished cases are counted", "least_change_taken_as_resolved": "0.45 eV"}}, "failed": {"a barrier's change between two contacts on one III–V crystal": "an error in a change of 0.22 eV, against a bar of 0.40 and 0.17 for predicting no change", "a barrier's change between two nitrides or other such compounds on Si or Ge": "an error in a change of 0.36 eV, against a bar of 0.40 and 0.26 for predicting no change"}}, "notes": ["every interface is clean and at 0 K; the search lets the outer 3 to 4 Å of each crystal mix, which for a reactive metal can take up most or all of the contact, as that may be only 11 Å thick", "the search is short and can miss the lowest arrangement, and the barriers have no image lowering or band bending", "the k-mesh is shifted to leave out the zone's centre, so states at a band's very edge aren't sampled; a negative barrier means that the Fermi level lies in the band, and its size is rough", "VASP supplied the band edges' small steps from the k-mesh to the true extrema, and the spin–orbit shift", "the two mixed elements' chemical potentials differ as the energies of formation of CdSe and CdTe do, or as nearly as the contact allows", "Cd₂SeTe is an ordered crystal, which stands for the alloy with equal parts", "a parent compound's calculated gap is 0.2 to 0.4 eV too narrow, so this crystal's is probably narrower than the real alloy's"], "caution": "Some of these results are doubtful; see the notes after them.", "electron_barrier_eV": 0.09, "hole_barrier_eV": 1.01, "hse06_band_gap_eV": 1.1, "interface_energy_J_per_m2": 0.57, "interface_energy_with_no_reservoir_J_per_m2": 0.79, "values_are": "means over the cells", "cells_without_a_result": 0, "barrier_standard_error_eV": 0.08, "barrier_standard_error_is": "from the 0.14 eV by which such a contact's cells usually scatter", "chemical_potentials_against_the_elements_eV": {"Cd": -0.55, "Se": -0.95, "Te": -0.55, "Ag": 0.0}, "cells": [{"contact_face": "(100)", "contact_strains_percent": [-1.9, -2.0], "area_angstrom2": 40.5, "formula": "Ag35Cd16Se8Te10", "electron_barrier_eV": 0.04, "hole_barrier_eV": 1.06, "interface_energy_J_per_m2": 0.59, "k_mesh": [4, 4, 1], "largest_force_eV_per_angstrom": 0.044, "relaxation_settled": true, "thickest_mixed_layer_angstrom": 0.0, "contact_atoms": 35, "contact_atoms_over_3.6_angstrom_from_the_semiconductors": 27, "structure_from_the_learned_potential": {"lattice_angstrom": [[4.5, 4.501, 0.0], [-4.5, 4.501, 0.0], [2.278, 0.048, 42.378]], "species": ["Ag", "Ag", "Ag", "Ag", "Ag", "Ag", "Ag", "Ag", "Ag", "Ag", "Ag", "Te", "Te", "Cd", "Cd", "Se", "Se", "Cd", "Cd", "Te", "Te", "Cd", "Cd", "Se", "Se", "Cd", "Cd", "Te", "Te", "Cd", "Cd", "Se", "Se", "Cd", "Cd", "Te", "Te", "Cd", "Cd", "Se", "Se", "Cd", "Cd", "Te", "Te", "Ag", "Ag", "Ag", "Ag", "Ag", "Ag", "Ag", "Ag", "Ag", "Ag", "Ag", "Ag", "Ag", "Ag", "Ag", "Ag", "Ag", "Ag", "Ag", "Ag", "Ag", "Ag", "Ag", "Ag"], "cartesian_positions_angstrom": [[2.244, 6.654, -15.707], [-0.478, 7.553, -15.69], [0.466, 1.254, -15.686], [1.342, 3.95, -15.663], [-1.352, 4.862, -15.66], [-3.162, 3.975, -13.619], [-0.47, 3.063, -13.619], [3.147, 4.836, -13.607], [0.457, 5.744, -13.604], [-2.258, 6.656, -13.47], [2.251, 6.683, -11.508], [-0.377, 6.765, -11.021], [0.378, 2.244, -10.996], [-0.005, 4.507, -9.297], [-0.006, 9.002, -9.268], [2.244, 4.515, -7.815], [-2.253, 4.487, -7.816], [-2.25, 6.751, -6.324], [2.25, 6.751, -6.324], [0.0, 6.751, -4.631], [0.0, 2.25, -4.631], [0.0, 0.0, -2.94], [0.0, 4.501, -2.94], [2.25, 4.501, -1.47], [-2.25, 4.501, -1.47], [-2.25, 6.751, 0.0], [2.25, 6.751, 0.0], [0.0, 6.751, 1.693], [0.0, 2.25, 1.693], [0.0, 0.0, 3.384], [0.0, 4.501, 3.384], [2.25, 4.501, 4.854], [-2.25, 4.501, 4.854], [-2.25, 6.751, 6.324], [2.25, 6.751, 6.324], [0.001, 6.739, 8.043], [-0.0, 2.238, 8.015], [-4.488, 4.51, 9.703], [0.003, 4.464, 9.701], [2.255, 4.485, 11.186], [-2.242, 4.484, 11.199], [-2.062, 6.744, 12.639], [2.082, 6.731, 12.637], [0.007, 2.21, 14.199], [0.01, 6.716, 14.629], [-0.769, 4.244, 16.053], [-3.692, 4.676, 16.058], [1.994, 3.04, 16.144], [2.534, 5.872, 16.147], [0.018, 2.205, 18.152], [-1.784, 5.776, 18.212], [-2.679, 3.135, 18.214], [3.604, 3.999, 18.24], [0.933, 4.91, 18.241], [0.02, 6.704, 20.319], [-0.867, 4.003, 20.338], [2.723, 5.821, 20.34], [1.817, 3.086, 20.34], [-3.593, 4.905, 20.338], [-1.778, 5.801, 22.448], [-2.681, 3.106, 22.448], [0.925, 4.905, 22.449], [0.021, 2.203, 22.456], [3.617, 4.002, 22.449], [-3.579, 4.902, 24.563], [0.021, 6.703, 24.564], [-0.877, 4.004, 24.564], [2.719, 5.802, 24.571], [1.824, 3.104, 24.572]]}, "structure_relaxed_in_r2scan": {"lattice_angstrom": [[4.5, 4.501, 0.0], [-4.5, 4.501, 0.0], [2.277, 0.048, 42.498]], "species": ["Ag", "Ag", "Ag", "Ag", "Ag", "Ag", "Ag", "Ag", "Ag", "Ag", "Ag", "Te", "Te", "Cd", "Cd", "Se", "Se", "Cd", "Cd", "Te", "Te", "Cd", "Cd", "Se", "Se", "Cd", "Cd", "Te", "Te", "Cd", "Cd", "Se", "Se", "Cd", "Cd", "Te", "Te", "Cd", "Cd", "Se", "Se", "Cd", "Cd", "Te", "Te", "Ag", "Ag", "Ag", "Ag", "Ag", "Ag", "Ag", "Ag", "Ag", "Ag", "Ag", "Ag", "Ag", "Ag", "Ag", "Ag", "Ag", "Ag", "Ag", "Ag", "Ag", "Ag", "Ag", "Ag"], "cartesian_positions_angstrom": [[2.246, 6.659, -15.731], [-0.482, 7.559, -15.718], [0.474, 1.258, -15.717], [1.344, 3.95, -15.69], [-1.351, 4.87, -15.686], [-3.156, 3.973, -13.643], [-0.455, 3.056, -13.622], [3.144, 4.852, -13.638], [0.45, 5.761, -13.612], [-2.253, 6.661, -13.492], [2.253, 6.694, -11.526], [-0.363, 6.746, -10.951], [0.365, 2.251, -10.93], [-0.007, 4.503, -9.259], [-0.003, 8.997, -9.251], [2.248, 4.514, -7.78], [-2.255, 4.486, -7.778], [-2.25, 6.751, -6.324], [2.25, 6.751, -6.324], [0.0, 6.751, -4.631], [0.0, 2.25, -4.631], [0.0, 0.0, -2.94], [0.0, 4.501, -2.94], [2.25, 4.501, -1.47], [-2.25, 4.501, -1.47], [-2.25, 6.751, 0.0], [2.25, 6.751, 0.0], [0.0, 6.751, 1.693], [0.0, 2.25, 1.693], [0.0, 0.0, 3.384], [0.0, 4.501, 3.384], [2.25, 4.501, 4.854], [-2.25, 4.501, 4.854], [-2.25, 6.751, 6.324], [2.25, 6.751, 6.324], [0.001, 6.74, 8.023], [0.001, 2.238, 7.993], [-4.487, 4.512, 9.7], [0.001, 4.464, 9.698], [2.257, 4.485, 11.142], [-2.242, 4.486, 11.157], [-2.066, 6.745, 12.601], [2.09, 6.728, 12.6], [0.012, 2.212, 14.135], [0.012, 6.716, 14.55], [-0.756, 4.246, 16.045], [-3.703, 4.674, 16.047], [1.972, 3.041, 16.142], [2.563, 5.873, 16.145], [0.019, 2.207, 18.111], [-1.789, 5.774, 18.195], [-2.671, 3.139, 18.196], [3.602, 3.999, 18.224], [0.938, 4.913, 18.225], [0.021, 6.706, 20.323], [-0.858, 4.007, 20.336], [2.728, 5.829, 20.336], [1.815, 3.082, 20.336], [-3.6, 4.905, 20.336], [-1.779, 5.806, 22.462], [-2.678, 3.105, 22.46], [0.925, 4.907, 22.468], [0.022, 2.206, 22.474], [3.619, 4.004, 22.468], [-3.576, 4.91, 24.623], [0.022, 6.707, 24.608], [-0.879, 4.003, 24.624], [2.718, 5.806, 24.637], [1.827, 3.108, 24.638]]}}, {"contact_face": "(100)", "contact_strains_percent": [3.4, 3.4], "area_angstrom2": 81.0, "formula": "Ag65Cd32Se16Te20", "electron_barrier_eV": 0.07, "hole_barrier_eV": 1.03, "interface_energy_J_per_m2": 0.61, "k_mesh": [4, 4, 1], "largest_force_eV_per_angstrom": 0.033, "relaxation_settled": true, "thickest_mixed_layer_angstrom": 0.0, "contact_atoms": 65, "contact_atoms_over_3.6_angstrom_from_the_semiconductors": 45, "structure_from_the_learned_potential": {"lattice_angstrom": [[9.0, 0.0, 0.0], [0.0, 9.002, 0.0], [2.321, 3.548, 41.714]], "species": ["Ag", "Ag", "Ag", "Ag", "Ag", "Ag", "Ag", "Ag", "Ag", "Ag", "Ag", "Ag", "Ag", "Ag", "Ag", "Ag", "Ag", "Ag", "Ag", "Te", "Te", "Te", "Te", "Cd", "Cd", "Cd", "Cd", "Se", "Se", "Se", "Se", "Cd", "Cd", "Cd", "Cd", "Te", "Te", "Te", "Te", "Cd", "Cd", "Cd", "Cd", "Se", "Se", "Se", "Se", "Cd", "Cd", "Cd", "Cd", "Te", "Te", "Te", "Te", "Cd", "Cd", "Cd", "Cd", "Se", "Se", "Se", "Se", "Cd", "Cd", "Cd", "Cd", "Te", "Te", "Te", "Te", "Cd", "Cd", "Cd", "Cd", "Se", "Se", "Se", "Se", "Cd", "Cd", "Cd", "Cd", "Te", "Te", "Te", "Te", "Ag", "Ag", "Ag", "Ag", "Ag", "Ag", "Ag", "Ag", "Ag", "Ag", "Ag", "Ag", "Ag", "Ag", "Ag", "Ag", "Ag", "Ag", "Ag", "Ag", "Ag", "Ag", "Ag", "Ag", "Ag", "Ag", "Ag", "Ag", "Ag", "Ag", "Ag", "Ag", "Ag", "Ag", "Ag", "Ag", "Ag", "Ag", "Ag", "Ag", "Ag", "Ag", "Ag", "Ag", "Ag", "Ag"], "cartesian_positions_angstrom": [[2.303, 8.43, -15.314], [2.302, 5.349, -15.269], [2.305, 2.418, -15.275], [8.234, 8.427, -15.213], [5.38, 8.425, -15.215], [5.334, 2.412, -15.22], [8.278, 2.411, -15.218], [5.364, 5.353, -15.204], [8.247, 5.353, -15.203], [3.772, 6.931, -13.439], [0.835, 6.933, -13.44], [0.872, 0.83, -13.336], [3.751, 0.826, -13.34], [3.751, 3.964, -13.243], [0.857, 3.955, -13.244], [6.796, 6.873, -13.172], [6.795, 0.916, -13.124], [6.797, 3.859, -13.136], [2.291, 5.758, -11.306], [8.815, 2.252, -11.17], [4.693, 2.262, -11.138], [8.719, 6.738, -10.895], [4.85, 6.752, -10.879], [-0.004, 0.06, -9.296], [4.495, 0.067, -9.288], [8.966, 4.406, -9.273], [4.516, 4.42, -9.267], [6.751, 9.027, -7.8], [6.745, 4.478, -7.779], [2.244, 0.015, -7.841], [2.24, 4.485, -7.842], [6.75, 6.751, -6.324], [6.75, 2.25, -6.324], [2.25, 6.751, -6.324], [2.25, 2.25, -6.324], [0.0, 6.751, -4.631], [0.0, 2.25, -4.631], [4.5, 6.751, -4.631], [4.5, 2.25, -4.631], [0.0, 0.0, -2.94], [0.0, 4.501, -2.94], [4.5, 0.0, -2.94], [4.5, 4.501, -2.94], [6.75, 9.002, -1.47], [6.75, 4.501, -1.47], [2.25, 0.0, -1.47], [2.25, 4.501, -1.47], [6.75, 6.751, 0.0], [6.75, 2.25, 0.0], [2.25, 6.751, 0.0], [2.25, 2.25, 0.0], [0.0, 6.751, 1.693], [0.0, 2.25, 1.693], [4.5, 6.751, 1.693], [4.5, 2.25, 1.693], [0.0, 0.0, 3.384], [0.0, 4.501, 3.384], [4.5, 0.0, 3.384], [4.5, 4.501, 3.384], [6.75, 9.002, 4.854], [6.75, 4.501, 4.854], [2.25, 0.0, 4.854], [2.25, 4.501, 4.854], [6.75, 6.751, 6.324], [6.75, 2.25, 6.324], [2.25, 6.751, 6.324], [2.25, 2.25, 6.324], [-0.0, 6.75, 8.042], [0.0, 2.237, 8.041], [4.497, 6.765, 8.01], [4.498, 2.22, 8.008], [4.468, 4.491, 9.634], [4.477, -0.008, 9.715], [0.026, 4.491, 9.724], [-0.002, -0.007, 9.742], [6.703, 4.492, 11.117], [2.291, 4.486, 11.189], [6.715, -0.006, 11.229], [2.262, -0.011, 11.246], [6.656, 6.698, 12.626], [6.647, 2.293, 12.63], [2.311, 6.734, 12.688], [2.304, 2.246, 12.695], [8.977, 6.4, 14.257], [8.967, 2.528, 14.269], [4.513, 6.536, 14.525], [4.507, 2.422, 14.542], [7.976, 8.96, 14.696], [6.084, 4.455, 16.516], [3.137, 4.448, 16.507], [0.098, 4.455, 16.556], [6.191, 1.396, 16.622], [6.194, 7.505, 16.626], [3.051, 7.498, 16.702], [3.055, 1.385, 16.697], [0.159, 1.422, 16.821], [0.156, 7.475, 16.823], [7.575, 3.005, 18.589], [1.658, 5.876, 18.596], [7.574, 5.889, 18.592], [4.632, 2.971, 18.587], [1.661, 3.014, 18.591], [4.631, 5.92, 18.59], [4.638, 8.952, 18.637], [7.576, 8.953, 18.651], [1.668, 8.951, 18.684], [0.118, 7.417, 20.525], [0.118, 4.437, 20.573], [0.119, 1.483, 20.534], [6.109, 7.425, 20.585], [6.1, 4.437, 20.623], [6.11, 1.476, 20.592], [3.147, 7.42, 20.583], [3.153, 4.437, 20.615], [3.148, 1.48, 20.591], [7.628, 5.95, 22.522], [7.628, 2.936, 22.555], [7.63, 8.952, 22.503], [4.626, 5.948, 22.586], [4.626, 2.935, 22.619], [4.625, 8.954, 22.57], [1.62, 5.95, 22.513], [1.621, 2.937, 22.547], [1.62, 8.953, 22.494], [6.167, 4.458, 24.519], [6.168, 1.427, 24.555], [6.162, 7.453, 24.502], [3.085, 4.459, 24.514], [3.083, 1.428, 24.55], [3.088, 7.453, 24.498], [0.128, 4.464, 24.484], [0.129, 1.427, 24.505], [0.128, 7.444, 24.465]]}, "structure_relaxed_in_r2scan": {"lattice_angstrom": [[9.0, 0.0, 0.0], [0.0, 9.002, 0.0], [2.315, 3.518, 41.726]], "species": ["Ag", "Ag", "Ag", "Ag", "Ag", "Ag", "Ag", "Ag", "Ag", "Ag", "Ag", "Ag", "Ag", "Ag", "Ag", "Ag", "Ag", "Ag", "Ag", "Te", "Te", "Te", "Te", "Cd", "Cd", "Cd", "Cd", "Se", "Se", "Se", "Se", "Cd", "Cd", "Cd", "Cd", "Te", "Te", "Te", "Te", "Cd", "Cd", "Cd", "Cd", "Se", "Se", "Se", "Se", "Cd", "Cd", "Cd", "Cd", "Te", "Te", "Te", "Te", "Cd", "Cd", "Cd", "Cd", "Se", "Se", "Se", "Se", "Cd", "Cd", "Cd", "Cd", "Te", "Te", "Te", "Te", "Cd", "Cd", "Cd", "Cd", "Se", "Se", "Se", "Se", "Cd", "Cd", "Cd", "Cd", "Te", "Te", "Te", "Te", "Ag", "Ag", "Ag", "Ag", "Ag", "Ag", "Ag", "Ag", "Ag", "Ag", "Ag", "Ag", "Ag", "Ag", "Ag", "Ag", "Ag", "Ag", "Ag", "Ag", "Ag", "Ag", "Ag", "Ag", "Ag", "Ag", "Ag", "Ag", "Ag", "Ag", "Ag", "Ag", "Ag", "Ag", "Ag", "Ag", "Ag", "Ag", "Ag", "Ag", "Ag", "Ag", "Ag", "Ag", "Ag", "Ag"], "cartesian_positions_angstrom": [[2.304, 8.45, -15.316], [2.304, 5.361, -15.268], [2.306, 2.437, -15.268], [8.234, 8.444, -15.203], [5.389, 8.439, -15.205], [5.338, 2.43, -15.208], [8.284, 2.427, -15.206], [5.378, 5.365, -15.196], [8.24, 5.364, -15.191], [3.78, 6.949, -13.44], [0.834, 6.948, -13.44], [0.879, 0.856, -13.336], [3.754, 0.853, -13.343], [3.749, 3.961, -13.245], [0.87, 3.952, -13.24], [6.801, 6.89, -13.156], [6.799, 0.91, -13.14], [6.801, 3.872, -13.138], [2.294, 5.737, -11.356], [8.794, 2.255, -11.15], [4.728, 2.269, -11.121], [8.734, 6.735, -10.865], [4.839, 6.747, -10.849], [0.005, 0.074, -9.29], [4.485, 0.08, -9.288], [8.966, 4.399, -9.264], [4.513, 4.414, -9.256], [6.75, 9.023, -7.787], [6.746, 4.476, -7.758], [2.246, 0.017, -7.817], [2.24, 4.482, -7.818], [6.75, 6.751, -6.324], [6.75, 2.25, -6.324], [2.25, 6.751, -6.324], [2.25, 2.25, -6.324], [0.0, 6.751, -4.631], [0.0, 2.25, -4.631], [4.5, 6.751, -4.631], [4.5, 2.25, -4.631], [0.0, 0.0, -2.94], [0.0, 4.501, -2.94], [4.5, 0.0, -2.94], [4.5, 4.501, -2.94], [6.75, 9.002, -1.47], [6.75, 4.501, -1.47], [2.25, 0.0, -1.47], [2.25, 4.501, -1.47], [6.75, 6.751, 0.0], [6.75, 2.25, 0.0], [2.25, 6.751, 0.0], [2.25, 2.25, 0.0], [0.0, 6.751, 1.693], [0.0, 2.25, 1.693], [4.5, 6.751, 1.693], [4.5, 2.25, 1.693], [0.0, 0.0, 3.384], [0.0, 4.501, 3.384], [4.5, 0.0, 3.384], [4.5, 4.501, 3.384], [6.75, 9.002, 4.854], [6.75, 4.501, 4.854], [2.25, 0.0, 4.854], [2.25, 4.501, 4.854], [6.75, 6.751, 6.324], [6.75, 2.25, 6.324], [2.25, 6.751, 6.324], [2.25, 2.25, 6.324], [0.001, 6.76, 8.037], [0.001, 2.24, 8.032], [4.499, 6.772, 8.002], [4.498, 2.226, 7.997], [4.464, 4.496, 9.645], [4.492, 0.001, 9.724], [0.03, 4.497, 9.731], [-0.003, 0.002, 9.76], [6.705, 4.498, 11.097], [2.29, 4.501, 11.176], [6.72, 0.012, 11.226], [2.272, 0.009, 11.223], [6.657, 6.703, 12.619], [6.652, 2.313, 12.641], [2.328, 6.763, 12.681], [2.322, 2.255, 12.687], [8.989, 6.432, 14.219], [8.986, 2.534, 14.256], [4.522, 6.534, 14.498], [4.509, 2.474, 14.542], [7.95, 8.967, 14.74], [6.092, 4.469, 16.523], [3.129, 4.468, 16.523], [0.098, 4.469, 16.544], [6.184, 1.387, 16.609], [6.191, 7.494, 16.624], [3.056, 7.484, 16.699], [3.057, 1.375, 16.68], [0.158, 1.419, 16.82], [0.155, 7.459, 16.822], [7.567, 3.002, 18.569], [1.665, 5.873, 18.589], [7.564, 5.883, 18.579], [4.633, 2.96, 18.583], [1.668, 3.009, 18.579], [4.634, 5.926, 18.587], [4.637, 8.95, 18.636], [7.561, 8.955, 18.642], [1.681, 8.952, 18.68], [0.114, 7.42, 20.505], [0.119, 4.433, 20.558], [0.116, 1.477, 20.521], [6.117, 7.425, 20.587], [6.101, 4.434, 20.616], [6.117, 1.467, 20.6], [3.142, 7.42, 20.585], [3.148, 4.436, 20.603], [3.141, 1.474, 20.599], [7.63, 5.939, 22.522], [7.629, 2.934, 22.559], [7.636, 8.946, 22.505], [4.624, 5.946, 22.591], [4.624, 2.93, 22.635], [4.627, 8.953, 22.589], [1.618, 5.941, 22.51], [1.619, 2.935, 22.548], [1.612, 8.945, 22.492], [6.167, 4.445, 24.539], [6.163, 1.418, 24.571], [6.156, 7.448, 24.517], [3.08, 4.446, 24.53], [3.083, 1.417, 24.566], [3.089, 7.449, 24.512], [0.127, 4.449, 24.503], [0.127, 1.425, 24.506], [0.127, 7.435, 24.474]]}}, {"contact_face": "(311)", "contact_strains_percent": [3.4, -6.5], "area_angstrom2": 40.5, "formula": "Ag29Cd16Se8Te10", "electron_barrier_eV": 0.15, "hole_barrier_eV": 0.94, "interface_energy_J_per_m2": 0.52, "rough_electron_barriers_at_the_semiconductors_upper_and_lower_faces_from_the_field_in_its_middle_eV": [0.08, 0.22], "k_mesh": [4, 4, 1], "largest_force_eV_per_angstrom": 0.044, "relaxation_settled": true, "thickest_mixed_layer_angstrom": 0.0, "contact_atoms": 29, "contact_atoms_over_3.6_angstrom_from_the_semiconductors": 19, "structure_from_the_learned_potential": {"lattice_angstrom": [[4.5, 4.501, 0.0], [-4.5, 4.501, 0.0], [0.793, -1.685, 39.768]], "species": ["Ag", "Ag", "Ag", "Ag", "Ag", "Ag", "Ag", "Ag", "Te", "Te", "Cd", "Cd", "Se", "Se", "Cd", "Cd", "Te", "Te", "Cd", "Cd", "Se", "Se", "Cd", "Cd", "Te", "Te", "Cd", "Cd", "Se", "Se", "Cd", "Cd", "Te", "Te", "Cd", "Cd", "Se", "Se", "Cd", "Cd", "Te", "Te", "Ag", "Ag", "Ag", "Ag", "Ag", "Ag", "Ag", "Ag", "Ag", "Ag", "Ag", "Ag", "Ag", "Ag", "Ag", "Ag", "Ag", "Ag", "Ag", "Ag", "Ag"], "cartesian_positions_angstrom": [[-2.243, 5.371, -14.931], [-0.764, 0.916, -14.838], [0.78, 5.414, -14.839], [2.259, 3.311, -13.59], [0.728, 7.948, -13.561], [-0.716, 3.451, -13.557], [2.254, 5.846, -12.374], [-2.248, 5.354, -12.109], [-0.06, 6.742, -11.034], [0.06, 2.24, -11.03], [0.009, 4.475, -9.275], [-0.016, 8.974, -9.272], [2.246, 4.504, -7.807], [-2.254, 4.5, -7.82], [-2.25, 6.751, -6.324], [2.25, 6.751, -6.324], [0.0, 6.751, -4.631], [0.0, 2.25, -4.631], [0.0, 0.0, -2.94], [0.0, 4.501, -2.94], [2.25, 4.501, -1.47], [-2.25, 4.501, -1.47], [-2.25, 6.751, 0.0], [2.25, 6.751, 0.0], [0.0, 6.751, 1.693], [0.0, 2.25, 1.693], [0.0, 0.0, 3.384], [0.0, 4.501, 3.384], [2.25, 4.501, 4.854], [-2.25, 4.501, 4.854], [-2.25, 6.751, 6.324], [2.25, 6.751, 6.324], [0.0, 6.735, 8.032], [0.0, 2.253, 8.027], [-4.494, 4.497, 9.684], [0.008, 4.489, 9.718], [-2.256, 4.492, 11.194], [2.269, 4.491, 11.195], [2.245, 6.745, 12.644], [-2.222, 6.744, 12.647], [0.009, 2.311, 14.375], [0.011, 6.61, 14.46], [1.52, 4.468, 15.949], [-1.442, 4.461, 15.951], [-4.46, 4.488, 15.957], [-1.483, 6.938, 17.264], [1.568, 6.937, 17.268], [0.048, 2.423, 17.34], [-2.924, 4.878, 18.511], [3.016, 4.879, 18.511], [0.046, 4.903, 18.555], [1.548, 2.84, 19.812], [0.046, 7.366, 19.804], [-1.453, 2.843, 19.815], [-1.451, 5.317, 21.098], [1.549, 5.321, 21.089], [0.047, 0.819, 21.074], [0.06, 3.287, 22.35], [3.048, 3.282, 22.338], [-2.962, 3.291, 22.346], [-2.964, 5.755, 23.651], [0.062, 5.756, 23.653], [3.05, 5.739, 23.633]]}, "structure_relaxed_in_r2scan": {"lattice_angstrom": [[4.5, 4.501, 0.0], [-4.5, 4.501, 0.0], [0.818, -1.709, 39.843]], "species": ["Ag", "Ag", "Ag", "Ag", "Ag", "Ag", "Ag", "Ag", "Te", "Te", "Cd", "Cd", "Se", "Se", "Cd", "Cd", "Te", "Te", "Cd", "Cd", "Se", "Se", "Cd", "Cd", "Te", "Te", "Cd", "Cd", "Se", "Se", "Cd", "Cd", "Te", "Te", "Cd", "Cd", "Se", "Se", "Cd", "Cd", "Te", "Te", "Ag", "Ag", "Ag", "Ag", "Ag", "Ag", "Ag", "Ag", "Ag", "Ag", "Ag", "Ag", "Ag", "Ag", "Ag", "Ag", "Ag", "Ag", "Ag", "Ag", "Ag"], "cartesian_positions_angstrom": [[-2.257, 5.399, -14.96], [-0.765, 0.934, -14.846], [0.76, 5.436, -14.846], [2.252, 3.344, -13.625], [0.717, 7.956, -13.574], [-0.716, 3.458, -13.571], [2.254, 5.884, -12.408], [-2.242, 5.428, -12.146], [-0.031, 6.709, -10.974], [0.052, 2.212, -10.979], [0.022, 4.45, -9.244], [-0.012, 8.954, -9.247], [2.255, 4.497, -7.766], [-2.246, 4.495, -7.786], [-2.25, 6.751, -6.324], [2.25, 6.751, -6.324], [0.0, 6.751, -4.631], [0.0, 2.25, -4.631], [0.0, 0.0, -2.94], [0.0, 4.501, -2.94], [2.25, 4.501, -1.47], [-2.25, 4.501, -1.47], [-2.25, 6.751, 0.0], [2.25, 6.751, 0.0], [0.0, 6.751, 1.693], [0.0, 2.25, 1.693], [0.0, 0.0, 3.384], [0.0, 4.501, 3.384], [2.25, 4.501, 4.854], [-2.25, 4.501, 4.854], [-2.25, 6.751, 6.324], [2.25, 6.751, 6.324], [-0.0, 6.737, 8.01], [-0.0, 2.253, 8.007], [-4.5, 4.497, 9.68], [-0.005, 4.492, 9.712], [-2.267, 4.495, 11.151], [2.26, 4.494, 11.144], [2.236, 6.743, 12.61], [-2.235, 6.751, 12.613], [-0.004, 2.321, 14.321], [-0.005, 6.612, 14.375], [1.505, 4.467, 15.966], [-1.439, 4.463, 15.962], [-4.461, 4.478, 15.93], [-1.464, 6.944, 17.276], [1.541, 6.946, 17.278], [0.044, 2.418, 17.318], [-2.93, 4.888, 18.501], [3.015, 4.89, 18.492], [0.044, 4.902, 18.551], [1.548, 2.845, 19.807], [0.045, 7.363, 19.813], [-1.455, 2.848, 19.811], [-1.452, 5.316, 21.121], [1.557, 5.324, 21.116], [0.044, 0.82, 21.097], [0.066, 3.29, 22.384], [3.05, 3.284, 22.367], [-2.958, 3.294, 22.381], [-2.957, 5.756, 23.706], [0.072, 5.758, 23.703], [3.059, 5.732, 23.703]]}}], "notes_on_the_results": {"notes": ["in cells 1, 2 and 3 the two interfaces together are rich in the semiconductor's anions, as the search could choose among a face's endings and add atoms; a real contact with fewer to draw on could have another barrier", "at electron barriers under 0.14 eV the Fermi level is inside r²SCAN's own conduction band, whose electrons may hold the barrier up", "the search could add or remove atoms at the chemical potentials given, as if from a reservoir, and the interface energy includes what that gained; had the two crystals been their only source, with pure elements left over or the alloy's proportions shifted, the same cells would give 0.79 J/m², or less if those elements reacted in turn", "along (001) this ordered alloy is a stack of pure planes, and the search tried only three of each face's four endings, so which parent compound's layer meets the contact, and a surplus of up to a plane, may come from that limit or from only a slight preference"]}, "run_times": ["structure search with the learned potential PET-MAD, 3 runs (63 to 133 atoms): 352 to 1,251 s each on 16 vCPUs (AMD EPYC).", "r²SCAN relaxation in our DFT code, 3 runs (63 to 133 atoms): 52 to 262 s each on 16 vCPUs (AMD EPYC, Intel Xeon).", "r²SCAN single point in our DFT code (69 atoms): 670 s on 16 vCPUs (Intel Xeon).", "r²SCAN single point in our DFT code (133 atoms): 221 s on 60 vCPUs (AMD EPYC).", "r²SCAN single point in our DFT code (63 atoms): 89 s on 16 vCPUs (AMD EPYC)."]}